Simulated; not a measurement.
{"title": "The resistivity that dilute Be adds to Ta", "method": "Plane-wave PAW DFT in our DFT code, at 570 eV with a Fermi–Dirac smearing of 0.1 eV. In a small cell of 64 sites, r²SCAN relaxed each defect from one or more shaken starts with no symmetry, and the lowest end was searched for lower electronic and magnetic states in each functional but LAK, which is run without spin, and only where r²SCAN finds no moment. A moment that gains under 0.01 eV is dropped. That form, and up to two within 0.2 eV of it, were then relaxed with their symmetry held in a large cell of 216 sites at the crystal's own lattice, which chose between them. The resistivity is that of a lone defect in the infinite metal, to all orders in the large cell's self-consistent potential (on 4×4×4 k-points), and is averaged over its equivalent sites and orientations. One at.% is one defect for each 100 of the crystal's atoms. PBEsol, RPBE and LAK take the same structure, scaled to their own volume of the crystal. It's the cold, dilute limit, with no phonons, clusters or Kondo effect, and with no spin–orbit coupling unless that is named.", "our tests": "In our r²SCAN tests on about ten symmetric defects in six good metals, a denser mesh or a smearing of 0.04 eV changed the resistivity by at most 2%, and a cell of half the size by at most 4% (or 5% for one very weak scatterer). On 28 impurities' places, about twice as many fresh starts of the same kinds found nothing lower by more than about 0.01 eV, but other kinds of start often did. The functionals' spread is no bound on the error. Where H, B, C, N, O, F, P, S, Cl or Ar stands for a host atom, it was also searched from farther off that site. That found a lower form or pair at about one site in five, as their records say. Other guests had that search only in a few roomy hosts. About 600 of the searched sites also had a wider search in VASP, which led to a still lower form or pair at about 4% of them, so some of the rest probably have one too.", "lab check": "This method passed its lab check on elemental metals. The main method differed from the measured residual resistivities of 67 solutes and vacancies, in 12 elemental metals, by 30% on average, where our limit for passing is 35%. The 6 vacancies were off by a factor of 1.6 on average (5 too high), and the 12 solutes in cobalt by a factor of 1.6 on average (11 too low). The worst was a magnetic solute, too low by a factor of 4.9 in r²SCAN, but within a quarter in three other functionals. The main method differed from 6 less certain values, among them Ru's only two, by a factor of 2.3 on average. We found no measurement for Rh, Ir or a compound.", "host": {"formula": "Ta", "structure": "bcc", "space group": "Im-3m (229)", "a, b and c in r²SCAN, Å": [3.305, 3.305, 3.305]}, "defects": [{"defect": "Be on the Ta site", "the added resistivity in the dilute limit, in µΩ·cm per at.%, as a mean over directions": {"r²SCAN": 5.15, "PBEsol": 4.83, "RPBE": 5.13, "LAK": 5.85}, "the methods' range, as % of their mean": 19, "that resistivity from the small cell, in r²SCAN": {"relaxed": 5.17, "with the host's atoms left on their sites": 5.08, "relaxed, with spin–orbit coupling": 5.21}, "the relaxed defect, in r²SCAN": {"nearest atoms' distances from it, Å (and those of their sites in the perfect crystal)": ["8 Ta at 2.81 (2.86)", "6 Ta at 3.31 (3.31)"], "largest move of a host atom, Å": 0.06, "swelling of the crystal at a fixed number of sites, Å³, from the stress": -6.9, "Bader charge, e": 0.07}, "search": {"starts": 1}}], "series": ["The resistivity of Be in place of an atom in conductors for wiring", "The resistivity of foreign atoms on the Ta site of Ta"], "structures, in r²SCAN": {"crystal": {"primitive vectors, Å": [[-1.6527, 1.6527, 1.6527], [1.6527, -1.6527, 1.6527], [1.6527, 1.6527, -1.6527]], "atoms, Å": ["Ta 0 0 0"], "supercell, in primitive vectors": [[6, 0, 0], [0, 6, 0], [0, 0, 6]]}, "Be on the Ta site": {"place in the crystal, Å": [0.0, 0.0, 0.0], "nearest atoms, from there": ["Be 0 0 0", "Ta 1.62 1.62 -1.62", "Ta -1.62 -1.62 1.62", "Ta 1.62 -1.62 1.62", "Ta -1.62 1.62 -1.62", "Ta -1.62 1.62 1.62", "Ta 1.62 1.62 1.62", "Ta 1.62 -1.62 -1.62", "Ta -1.62 -1.62 -1.62", "Ta 3.314 0 0", "Ta -3.314 0 0", "Ta 0 3.314 0", "Ta 0 0 3.314", "Ta 0 -3.314 0", "Ta 0 0 -3.314", "Ta 0 -3.294 3.294", "Ta 0 3.294 -3.294", "Ta -3.294 0 3.294", "Ta 3.294 3.294 0", "Ta 3.294 0 3.294", "Ta -3.294 3.294 0", "Ta 0 3.294 3.294", "Ta 0 -3.294 -3.294", "Ta 3.294 0 -3.294", "Ta 3.294 -3.294 0", "Ta -3.294 0 -3.294", "Ta -3.294 -3.294 0"]}}, "run_times": ["r²SCAN relaxation of the perfect crystal in our DFT code (1 atoms): 8 s on 8 vCPUs (AMD EPYC).", "r²SCAN relaxations from several starts, without symmetry, in our DFT code (64 atoms): 1,441 s on 16 vCPUs (Intel Xeon).", "r²SCAN search for lower electronic states in our DFT code (64 atoms): 2,122 s on 16 vCPUs (Intel Xeon).", "PBEsol stresses of the perfect crystal, for its volume, in our DFT code (1 atoms): 8 s on 8 vCPUs (AMD EPYC).", "PBEsol search for lower electronic states in our DFT code (64 atoms): 438 s on 16 vCPUs (AMD EPYC).", "RPBE stresses of the perfect crystal, for its volume, in our DFT code (1 atoms): 8 s on 8 vCPUs (AMD EPYC).", "RPBE search for lower electronic states in our DFT code (64 atoms): 1,405 s on 16 vCPUs (Intel Xeon).", "r²SCAN relaxation in our DFT code (216 atoms): 513 s on 16 vCPUs (Intel Xeon 6975P-C).", "r²SCAN residual resistivity in our DFT code, in which at least one calculation stopped for want of memory: 876 s on 16 vCPUs (Intel Xeon Platinum 8488C).", "r²SCAN residual resistivity in our DFT code (216 atoms): 33 s on one H100.", "PBEsol residual resistivity in our DFT code, in which at least one calculation stopped for want of memory: 339 s on 16 vCPUs (AMD EPYC 9R45).", "PBEsol residual resistivity in our DFT code (216 atoms): 26 s on one H100.", "RPBE residual resistivity in our DFT code, in which at least one calculation stopped for want of memory: 1,048 s on 16 vCPUs (AMD EPYC 9755).", "RPBE residual resistivity in our DFT code (216 atoms): 32 s on one H100.", "LAK stresses of the perfect crystal, for its volume, in our DFT code (1 atoms): 8 s on 8 vCPUs (AMD EPYC).", "LAK residual resistivity in our DFT code, in which at least one calculation stopped for want of memory: 156 s on 16 vCPUs (AMD EPYC 9R45).", "LAK residual resistivity in our DFT code (216 atoms): 48 s on one H100.", "r²SCAN residual resistivity in our DFT code, 2 runs (64 atoms): 191 to 223 s each on 16 vCPUs (AMD EPYC 9755).", "r²SCAN+SOC residual resistivity in our DFT code, in which at least one calculation stopped for want of memory: 789 s on 16 vCPUs (Intel Xeon 6975P-C).", "r²SCAN+SOC residual resistivity in our DFT code (64 atoms): 37 s on one H100.", "r²SCAN single point on the perfect supercell in our DFT code, 2 runs (64 to 216 atoms): 75 to 311 s each on 16 vCPUs (Intel Xeon, Intel Xeon 6975P-C).", "PBEsol single point on the perfect supercell in our DFT code (216 atoms): 241 s on 16 vCPUs (Intel Xeon 6975P-C).", "RPBE single point on the perfect supercell in our DFT code (216 atoms): 141 s on 16 vCPUs (AMD EPYC).", "r²SCAN stresses of the perfect crystal, for its volume, in our DFT code (1 atoms): 9 s on 8 vCPUs (AMD EPYC)."]}